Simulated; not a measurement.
{"material": "amorphous SiO₂/largely crystalline HfO₂ with an oxide layer of 75% Sc and 25% In", "family": "dipole layers between amorphous silica and largely crystalline hafnia", "design": {"dopant": "Sc", "codopant": "In", "share": 25}, "added_cations_1e14_per_cm2": {"In": 1.81, "Sc": 5.44}, "method": "Learned potentials made this structure. NEP89 quenched the two films, and PET-MAD relaxed them, and then, with every mass set to 25 u, melted the middle of the stack at 5000 K, held it at 3200 K for 4.5 ps, cooled it to 1400 K in 9 ps and then to 100 K, and relaxed it. r²SCAN at 500 eV (PAW, Γ point, dipole correction) then relaxed it for up to 12 steps, towards 0.12 eV/Å. Atoms tagged 0 stayed where the potentials put them, and those tagged 2 moved as one body. The undoped stacks' and crystalline oxides' values were calculated beforehand in the DFT code, with the same PAW files. A threshold shift is the vacuum step of a blank, which is the same stack with a layer of HfO₂, less this stack's.", "check_against_measurements": "This method missed its check: for six elements, differences between mean shifts were 0.32 V off, where 0.25 was allowed and predicting no change gives 0.44. That supports a large change's direction, and not its size. The other quantities are unchecked. No measured shift was compared for In. Measured with Sc alone, in other stacks: −0.05 V for a whole film of its oxide, with fixed charge taken out (Adachi et al., ECS Transactions 11(4), 157, 2007).", "limits": "There is no silicon channel, gate metal or fixed charge, and the layer was put at the interface by hand. The potentials have no explicit long-range electrostatics. PET-MAD's energies favour large dipoles more than r²SCAN's do, so it probably exaggerates differences between layers. The slab's free faces can set its gap. The melt's height is fixed by an assumed volume for each oxide, which the added thickness mostly repeats.", "note": "This is one small glass. Its step scatters from glass to glass by 0.6 to 1.2 V, depending on the layer, so only the mean of many is a prediction. A state's shares are as the DFT code divides it among the atoms, and another division would give other shares.", "zero_of_the_shifts": "The blank only adds HfO₂ to HfO₂, which should shift nothing, yet its vacuum step lies 0.26 ± 0.05 V from that of the stack with no layer, for an unknown cause. So the zero of these shifts is unsure by about that much, and those from the blank were mostly more negative than the measured ones. This layer's mean shift is negative from the blank and positive from the stack with no layer, so the calculation doesn't show which way it moves a threshold.", "threshold_shift_of_all_cells_V": {"mean": -0.006, "standard_error": 0.071, "cells": 124, "mean_from_the_stack_with_no_layer": 0.261}, "r2SCAN": {"vacuum_step_hafnia_less_silica_eV": -1.179, "slab_gap_eV": 4.117, "highest_filled_state_shares": {"O": 0.94, "Si": 0.0, "Hf": 0.05, "Sc": 0.0, "In": 0.0}, "lowest_empty_state_shares": {"O": 0.47, "Si": 0.01, "Hf": 0.42, "Sc": 0.06, "In": 0.04}, "threshold_shift_V": -0.173, "largest_force_left_eV_per_angstrom": 0.092, "dopants": {"In": {"effective_coordination_number": 4.44, "oxygen_bond_angstrom": 2.091, "share_of_its_oxygens_on_Si": 0.44, "share_of_its_oxygens_on_Hf": 0.33}, "Sc": {"effective_coordination_number": 4.89, "oxygen_bond_angstrom": 2.086, "share_of_its_oxygens_on_Si": 0.42, "share_of_its_oxygens_on_Hf": 0.54}}, "Si_O_Si_bridges": 42, "oxygens_on_one_Si": 12, "O_O_bonds": 0}, "structure_from_the_learned_potentials": {"cell_angstrom": [10.5, 10.5, 28.0], "elements": "O O O O Si O O Si O Si O Si O O O O O Si Si O O Si Si Si O Si O O O Si O O O Si Si O O O Si O Si O O Si O Si O O Si O O O O O Si O O O O O O Si O Si Si O O O Si O O Si O O Hf O O O O O Hf O Hf Hf O O O Hf Hf O Hf Hf O O Hf Hf O O O O O O O O O Hf O O Hf Hf O O O O O O O Hf O O O Hf Hf Hf O Hf Hf O O O Hf O O O Hf O O O Hf O Hf O Hf O O O O O O Sc In O O Sc Sc O Sc In O O O O Sc Sc", "tags": "11101010110011101010101001111111010100000111000000000001100111001111000111221212221211212222211111112212122121221211212111211122221221122111212211111111111111111111", "positions_angstrom": [[9.252, 2.427, 17.518], [7.545, 8.238, 9.399], [9.723, 2.945, 11.708], [5.884, 2.443, 5.287], [9.922, 2.676, 10.126], [0.564, 1.267, 5.202], [6.136, 2.932, 11.366], [8.22, 1.629, 8.087], [8.727, 6.073, 9.242], [2.741, 7.333, 14.049], [4.979, 0.571, 7.052], [3.121, 4.092, 7.47], [6.942, 0.453, 11.921], [0.463, 8.931, 9.596], [10.423, 8.338, 12.1], [8.508, 2.124, 5.047], [9.535, 10.44, 11.344], [9.2, 8.319, 5.664], [1.344, 7.878, 8.745], [8.0, 7.351, 5.058], [5.768, 1.115, 9.532], [5.835, 0.018, 8.305], [6.038, 8.084, 10.008], [1.862, 1.843, 8.564], [3.276, 1.653, 5.418], [3.87, 6.599, 8.888], [8.505, 2.077, 9.599], [3.35, 5.06, 8.773], [10.303, 4.06, 9.41], [0.477, 6.851, 12.491], [6.157, 2.895, 13.859], [0.708, 6.395, 8.804], [7.012, 6.582, 7.335], [10.18, 5.605, 9.728], [3.934, 6.487, 5.957], [2.773, 7.639, 9.486], [9.583, 1.3, 7.284], [5.411, 6.386, 5.262], [4.66, 1.943, 6.236], [0.157, 7.94, 5.015], [6.974, 6.236, 5.734], [0.723, 3.998, 14.416], [2.962, 1.701, 9.756], [6.15, 3.974, 12.644], [1.915, 0.639, 7.472], [9.534, 1.0, 5.68], [1.792, 3.168, 7.602], [2.84, 7.321, 5.097], [8.152, 7.243, 8.295], [7.395, 0.229, 7.899], [2.162, 9.77, 5.211], [4.149, 7.168, 7.398], [7.429, 4.682, 5.415], [3.195, 5.057, 6.182], [1.643, 8.293, 5.594], [1.836, 10.267, 11.36], [5.219, 6.706, 9.769], [9.048, 9.944, 5.413], [7.467, 2.858, 7.329], [10.448, 5.823, 11.331], [2.097, 6.926, 12.62], [5.784, 1.346, 11.128], [4.41, 3.12, 7.326], [1.981, 0.748, 5.827], [2.788, 1.136, 11.326], [0.543, 1.681, 9.53], [5.297, 9.175, 9.024], [2.15, 2.132, 12.389], [7.337, 3.072, 5.721], [9.196, 7.953, 7.267], [1.437, 8.235, 7.191], [0.387, 9.6, 11.082], [4.468, 0.697, 18.551], [9.04, 4.969, 15.605], [2.245, 0.557, 22.557], [0.493, 6.955, 22.981], [0.72, 0.518, 18.853], [2.249, 9.803, 20.973], [0.206, 7.475, 16.465], [5.746, 9.811, 20.97], [9.244, 0.558, 22.555], [5.746, 7.284, 21.17], [9.352, 10.41, 18.928], [5.745, 0.56, 22.554], [7.456, 3.228, 19.4], [7.115, 0.838, 15.824], [5.745, 2.034, 21.164], [5.455, 1.927, 15.344], [7.497, 8.397, 21.453], [7.496, 4.515, 22.926], [5.745, 5.81, 22.558], [0.497, 3.143, 21.455], [3.997, 4.514, 22.93], [10.332, 6.327, 13.851], [5.884, 9.541, 18.774], [2.342, 4.394, 18.806], [0.114, 5.533, 18.105], [5.64, 5.713, 15.437], [2.077, 8.673, 14.675], [5.609, 3.229, 16.99], [0.496, 4.513, 22.927], [9.246, 7.279, 21.161], [0.011, 8.565, 19.202], [7.499, 6.957, 22.98], [7.692, 8.6, 19.209], [7.496, 3.147, 21.453], [2.246, 7.276, 21.167], [8.698, 10.156, 14.063], [3.994, 8.395, 21.457], [9.296, 3.941, 18.763], [7.496, 9.765, 22.928], [0.494, 9.762, 22.924], [7.116, 0.668, 18.8], [2.246, 2.026, 21.166], [3.885, 3.163, 19.324], [4.003, 8.78, 19.353], [3.994, 6.956, 22.985], [5.766, 2.338, 18.773], [9.247, 2.029, 21.166], [2.571, 6.106, 15.147], [8.079, 5.579, 18.222], [7.414, 5.701, 16.36], [3.995, 3.146, 21.455], [0.595, 5.446, 15.852], [5.766, 9.095, 16.761], [9.491, 7.264, 18.087], [2.245, 5.806, 22.559], [5.745, 4.562, 20.972], [3.995, 1.706, 22.981], [3.997, 9.764, 22.93], [3.925, 4.825, 16.136], [7.494, 1.708, 22.979], [9.243, 9.806, 20.97], [2.505, 9.576, 17.104], [2.65, 10.315, 18.925], [9.246, 4.556, 20.969], [0.496, 1.704, 22.985], [9.257, 9.91, 16.911], [7.566, 9.327, 15.635], [8.038, 7.535, 16.576], [9.245, 5.809, 22.553], [0.617, 3.328, 19.403], [0.496, 8.392, 21.452], [2.248, 4.555, 20.974], [4.299, 7.762, 14.049], [7.477, 4.949, 12.861], [4.967, 5.062, 12.662], [3.674, 3.054, 15.189], [1.912, 4.162, 16.836], [9.22, 1.458, 15.829], [8.682, 1.386, 12.652], [3.739, 5.54, 17.954], [4.289, 0.407, 14.917], [5.869, 6.716, 13.251], [3.985, 9.231, 15.668], [6.283, 8.156, 11.606], [9.43, 4.356, 13.455], [1.9, 2.293, 14.408], [0.679, 0.875, 15.352], [8.89, 2.596, 14.252], [7.196, 8.099, 14.048], [4.35, 0.838, 11.717], [0.803, 9.447, 16.04], [7.986, 9.133, 12.446]]}, "structure_after_r2SCAN": {"cell_angstrom": [10.5, 10.5, 28.0], "elements": "O O O O Si O O Si O Si O Si O O O O O Si Si O O Si Si Si O Si O O O Si O O O Si Si O O O Si O Si O O Si O Si O O Si O O O O O Si O O O O O O Si O Si Si O O O Si O O Si O O Hf O O O O O Hf O Hf Hf O O O Hf Hf O Hf Hf O O Hf Hf O O O O O O O O O Hf O O Hf Hf O O O O O O O Hf O O O Hf Hf Hf O Hf Hf O O O Hf O O O Hf O O O Hf O Hf O Hf O O O O O O Sc In O O Sc Sc O Sc In O O O O Sc Sc", "tags": "11101010110011101010101001111111010100000111000000000001100111001111000111221212221211212222211111112212122121221211212111211122221221122111212211111111111111111111", "positions_angstrom": [[9.388, 2.293, 17.585], [7.553, 8.255, 9.384], [9.733, 3.014, 11.661], [5.884, 2.443, 5.287], [9.93, 2.711, 10.09], [0.564, 1.267, 5.202], [6.067, 3.037, 11.204], [8.22, 1.629, 8.087], [8.698, 6.062, 9.237], [2.694, 7.583, 13.811], [4.979, 0.571, 7.052], [3.121, 4.092, 7.47], [6.93, 0.57, 11.876], [0.522, 9.061, 9.541], [10.294, 8.42, 11.956], [8.508, 2.124, 5.047], [9.529, 10.575, 11.248], [9.2, 8.319, 5.664], [1.366, 7.936, 8.755], [8.0, 7.351, 5.058], [5.746, 1.116, 9.509], [5.835, 0.018, 8.305], [6.032, 8.093, 9.966], [1.862, 1.843, 8.564], [3.276, 1.653, 5.418], [3.868, 6.6, 8.887], [8.505, 2.123, 9.581], [3.332, 5.069, 8.77], [10.33, 4.092, 9.374], [0.352, 6.96, 12.418], [6.212, 2.989, 13.664], [0.686, 6.48, 8.882], [7.012, 6.582, 7.335], [10.153, 5.623, 9.726], [3.934, 6.487, 5.957], [2.796, 7.669, 9.481], [9.583, 1.3, 7.284], [5.411, 6.386, 5.262], [4.66, 1.943, 6.236], [0.157, 7.94, 5.015], [6.974, 6.236, 5.734], [0.74, 4.206, 14.264], [2.964, 1.721, 9.742], [6.147, 4.092, 12.468], [1.915, 0.639, 7.472], [9.534, 1.0, 5.68], [1.792, 3.168, 7.602], [2.84, 7.321, 5.097], [8.152, 7.243, 8.295], [7.395, 0.229, 7.899], [2.162, 9.77, 5.211], [4.149, 7.168, 7.398], [7.429, 4.682, 5.415], [3.195, 5.057, 6.182], [1.643, 8.293, 5.594], [1.814, 10.35, 11.395], [5.234, 6.701, 9.749], [9.048, 9.944, 5.413], [7.467, 2.858, 7.329], [10.342, 5.834, 11.343], [1.97, 7.08, 12.453], [5.756, 1.427, 11.085], [4.41, 3.12, 7.326], [1.981, 0.748, 5.827], [2.783, 1.21, 11.326], [0.541, 1.696, 9.517], [5.291, 9.163, 8.976], [2.165, 2.272, 12.333], [7.337, 3.072, 5.721], [9.196, 7.953, 7.267], [1.437, 8.235, 7.191], [0.37, 9.718, 11.021], [4.594, 0.926, 18.193], [9.052, 4.972, 15.718], [2.386, 0.8, 22.268], [0.633, 7.198, 22.692], [0.923, 0.744, 18.558], [2.389, 10.046, 20.684], [0.196, 7.7, 16.259], [5.887, 10.054, 20.68], [9.385, 0.801, 22.266], [5.886, 7.527, 20.881], [9.504, 10.833, 18.654], [5.886, 0.803, 22.265], [7.598, 3.446, 19.135], [7.177, 0.955, 15.628], [5.886, 2.277, 20.875], [5.555, 2.117, 15.216], [7.637, 8.64, 21.164], [7.637, 4.758, 22.637], [5.886, 6.053, 22.269], [0.638, 3.386, 21.166], [4.137, 4.757, 22.641], [10.201, 6.476, 13.791], [6.002, 9.737, 18.501], [2.5, 4.632, 18.556], [0.158, 5.79, 17.911], [5.703, 5.975, 15.221], [2.066, 8.94, 14.408], [6.002, 3.505, 16.763], [0.636, 4.756, 22.637], [9.387, 7.522, 20.871], [0.185, 8.777, 18.962], [7.639, 7.2, 22.691], [7.776, 8.761, 18.943], [7.637, 3.39, 21.163], [2.386, 7.519, 20.878], [8.792, 10.266, 13.932], [4.135, 8.638, 21.168], [9.428, 4.148, 18.514], [7.636, 10.008, 22.639], [0.635, 10.006, 22.635], [7.204, 0.877, 18.572], [2.386, 2.269, 20.876], [4.022, 3.39, 19.031], [4.149, 8.992, 19.078], [4.134, 7.199, 22.696], [5.921, 2.544, 18.532], [9.387, 2.272, 20.877], [2.52, 6.386, 14.937], [8.138, 5.812, 18.195], [7.375, 5.73, 16.373], [4.136, 3.389, 21.166], [0.554, 5.684, 15.728], [5.826, 9.257, 16.51], [9.492, 7.536, 17.95], [2.386, 6.049, 22.27], [5.886, 4.805, 20.682], [4.135, 1.949, 22.692], [4.137, 10.007, 22.641], [3.91, 5.155, 15.806], [7.635, 1.95, 22.69], [9.384, 10.05, 20.681], [2.626, 9.701, 16.848], [2.801, 10.515, 18.624], [9.387, 4.799, 20.68], [0.636, 1.947, 22.695], [9.327, 10.065, 16.744], [7.648, 9.414, 15.468], [8.033, 7.592, 16.38], [9.386, 6.052, 22.264], [0.758, 3.578, 19.125], [0.637, 8.635, 21.163], [2.388, 4.798, 20.685], [4.267, 7.936, 13.776], [7.483, 5.047, 12.672], [4.955, 5.169, 12.575], [3.773, 3.277, 15.12], [1.959, 4.432, 16.623], [9.261, 1.592, 15.707], [8.665, 1.486, 12.617], [3.886, 5.763, 17.657], [4.305, 0.664, 14.796], [5.891, 6.82, 13.188], [4.054, 9.422, 15.401], [6.27, 8.242, 11.543], [9.453, 4.454, 13.302], [1.951, 2.515, 14.348], [0.706, 1.08, 15.238], [8.897, 2.758, 14.175], [7.217, 8.268, 13.879], [4.343, 0.906, 11.706], [0.863, 9.627, 15.883], [7.992, 9.242, 12.293]]}, "run_times": ["melt and quench of 2 cells with the learned potential PET-MAD, 64 runs (164 atoms): 2,433 to 5,319 s each on 4 vCPUs (AMD EPYC, Intel Xeon).", "r²SCAN relaxation, 126 runs (164 atoms): 102 to 1,076 s each on 16 vCPUs (AMD EPYC, Intel Xeon).", "HSE06 single point, 4 runs (164 atoms): 652 to 1,494 s each on 16 vCPUs (AMD EPYC, Intel Xeon)."]}